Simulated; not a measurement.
{"formula": "Li2ErTmS4", "space_group": "P2/m", "property": "electric field gradients and quadrupole couplings", "method": {"name": "r²SCAN", "program": "our DFT code", "known_error": "In our tests on 74 crystals, 83 quadrupole couplings of various elements lay typically 10% from the measured ones, and within 25% four times in five, though small ones can be far off."}, "notes": ["The gradients are for atoms at rest. Vzz is the tensor's principal value of largest size. A coupling is the size of eQVzz/h, for the isotope's tabulated quadrupole moment Q (Stone, IAEA, INDC(NDS)-0833, 2021). A site's number counts its element's sites in the structure's order.", "Any hyperfine field from the 4f moments of Er and Tm is left out.", "The remaining notes are on the crystal's structure and ground state.", "Er and Tm are calculated as trivalent, with their 4f electrons held in the core, so those moments and levels are left out. Their PAW files are pslibrary's, regenerated with an added f projector that was set by agreement with VASP.", "Tm's empty 4f level may really lie below the conduction band, and narrow the gap.", "The gap in r²SCAN is usually too narrow, unless a real 4f level lies inside it."], "values": {"sites": {"Li1": {"Vzz_1e21_V_per_m2": 0.025, "asymmetry": 0.06, "Vzz_axis": "at 52° to its shortest bond (to S)", "isotope": "7Li", "quadrupole_coupling_size_MHz": 0.024, "highest_NQR_line_MHz": 0.012}, "Li2": {"Vzz_1e21_V_per_m2": 0.024, "asymmetry": 0.11, "Vzz_axis": "at 47° to its shortest bond (to S)", "isotope": "7Li", "quadrupole_coupling_size_MHz": 0.023, "highest_NQR_line_MHz": 0.012}, "Er": {"Vzz_1e21_V_per_m2": null}, "Tm": {"Vzz_1e21_V_per_m2": null}, "S1": {"Vzz_1e21_V_per_m2": -0.25, "asymmetry": 0.7, "isotope": "33S", "quadrupole_coupling_size_MHz": 0.424, "highest_NQR_line_MHz": 0.229}, "S2": {"Vzz_1e21_V_per_m2": -0.31, "asymmetry": 0.5, "isotope": "33S", "quadrupole_coupling_size_MHz": 0.515, "highest_NQR_line_MHz": 0.268}}}, "structure": {"cell": {"a": 6.543, "b": 3.855, "c": 6.677, "beta": 109.89}, "sites": [["Li", "1a", 0, 0, 0], ["Li", "1f", 0, 0.5, 0.5], ["Er", "1e", 0.5, 0.5, 0], ["Tm", "1g", 0.5, 0, 0.5], ["S", "2m", 0.2525, 0, 0.7497], ["S", "2n", 0.253, 0.5, 0.2521]], "relaxed_in": "r²SCAN", "starting_structure": "a calculated one from the Alexandria database"}, "ground_state": {"method": "r²SCAN", "program": "our DFT code", "energy_above_hull_meV_per_atom": 0, "magnetic_order_without_4f_moments": "none"}, "notes_on_the_results": {"notes": ["In 10²¹ V/m², Vzz comes out as +1.98 (asymmetry 0.07) at Er and +1.87 (asymmetry 0.07) at Tm. That isn't given as a value, since the 4f electrons are frozen as a round shell, which leaves out their own gradient."]}, "run_times": {"this_property": ["Our DFT code, r²SCAN single point with electric field gradients (8 atoms, 240 k-points): 19 s on 4 vCPUs (Intel Xeon)."]}}